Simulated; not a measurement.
{"formula": "KPuVCl6", "space_group": "P-31c", "property": "effective masses", "method": {"name": "r²SCAN+U+rVV10 without spin–orbit coupling or phonons, as the bare bands' conductivity masses, averaged over each edge's carriers at 300 K", "program": "The DFT code and BoltzTraP2 26.3.1"}, "notes": ["A carrier's mass is the harmonic mean over directions.", "The distance to the next band is the least at one k-point, among the states within 0.1 eV of the edge.", "The masses are averaged over magnetic domains.", "A density-of-states mass is that of one band with both spins which would hold as many carriers.", "The moments are held in their order, which a real crystal may have lost at 300 K. Another order, even of nearly the same energy, can halve or double a heavy mass.", "Values are capped at 50 mₑ. A heavier mass is only rough, and the interpolation's noise can make it far too light.", "These masses can depend strongly on the U, and with the same U two codes differed by a quarter in one of our tests. Real carriers in such a crystal may hop as small polarons, which are left out.", "In reality an actinide's 5f bands are much changed by spin–orbit coupling and by correlation, which are left out, so the figures for any edge that is made of them are only a rough guide.", "The remaining notes are on the crystal's structure and ground state.", "A partly filled 5f shell has several states in r²SCAN, and a calculation can end in one that is up to 0.1 eV per atom above the lowest, with another gap and another ranking of the magnetic orders.", "r²SCAN puts the filled 5f levels of plutonium too high and the empty ones too low, so the real gap may be much wider than r²SCAN's, as it was by 1.5 to 2 eV in our tests of three dioxides.", "With spin–orbit coupling a gap in r²SCAN+U+rVV10 is usually too narrow, so it needn't be nearer the real one than the gap without.", "r²SCAN+U+rVV10 can choose the wrong magnetic order, or give one to a crystal that really has none."], "caution": "Some of these results are doubtful; see the notes after them.", "values": {"electron_mass_mₑ": "over 50", "electron_masses_by_direction_mₑ": {"in the ab plane": "over 50", "along c": "over 50"}, "electron_density_of_states_mass_mₑ": 23, "effective_density_of_conduction_states_at_300_K_per_cm3": 2.8e+21, "conduction_bottom_at": "M", "distance_to_the_next_conduction_band_of_its_spin_eV": 0.0, "distance_to_the_conduction_bottom_of_the_other_spin_eV": 1.63, "hole_mass_mₑ": "over 50", "hole_masses_by_direction_mₑ": {"in the ab plane": "over 50", "along c": "over 50"}, "hole_density_of_states_mass_mₑ": 17, "effective_density_of_valence_states_at_300_K_per_cm3": 1.8e+21, "valence_top_at": "M", "distance_to_the_next_valence_band_of_its_spin_eV": 0.0, "distance_to_the_valence_top_of_the_other_spin_eV": 2.63}, "structure": {"cell": {"a": 6.785, "c": 13.117}, "sites": [["K", "2b", 0, 0, 0], ["Pu", "2c", "1/3", "2/3", 0.25], ["V", "2d", "2/3", "1/3", 0.25], ["Cl", "12i", 0.0256, 0.3771, 0.6384]], "relaxed_in": "r²SCAN+U+rVV10 (U = 1 eV on V)", "starting_structure": "a calculated one from the Alexandria database"}, "ground_state": {"method": "r²SCAN+U+rVV10", "program": "dft", "energy_above_hull_meV_per_atom": 53, "magnetic_order": "ferromagnetic", "kind_of_order_is_decided_in_this_method": false}, "notes_on_the_results": {"notes": ["Electrons, whose edge lies at M: 190 mₑ in the ab plane and 700 along c, with a harmonic mean of 250. Their density-of-states mass, that of one band with both spins which would hold as many carriers as all their valleys do, is 23.4 mₑ. At the edge's own wavevector, the next band of its spin lies 0.01 eV higher. Among the states within 0.1 eV of the edge, that vertical distance falls to zero. The other spin's edge lies about 1.63 eV higher.", "Holes, whose edge lies at M: 90 mₑ in the ab plane and 1800 along c, with a harmonic mean of 130. Their density-of-states mass, that of one band with both spins which would hold as many carriers as all their valleys do, is 17.4 mₑ. Two bands of one spin meet at the edge, to within 5 meV. The other spin's edge lies about 2.63 eV lower.", "The gap of these bands, 1.11 eV, is well under HSE06's, 2.75, so their edges may be other states than the real ones, or have other shapes.", "A check of the slopes at some points suggests that the interpolation makes the electrons about 13% too heavy.", "The remaining notes are on the crystal's structure and ground state.", "The ground state's moments on plutonium are the spins alone, without the orbital moments that spin–orbit coupling brings. The real moments on plutonium, and their order, may be quite different, or they may vanish.", "The magnetic order is undecided, since the lowest states are too close to rank with confidence.", "The gap depends on the order: in r²SCAN+U+rVV10 and on the same k-points, another state, with a net moment of 5.0 μB per formula unit, has a gap that is 0.09 eV narrower.", "A distortion to a lower symmetry shifts atoms by up to 0.02 Å, which is averaged out in the structure that is given."], "on_the_method": {"known_error": "We have no test on magnets or on bands as narrow as its electrons' and holes', whose masses depend strongly on the functional and the U, and whose real carriers often hop as small polarons."}}, "run_times": {"this_property": ["r²SCAN+U+rVV10 single point with band energies, 5 runs (18 atoms, 96 k-points, spin-polarised): from 2.0 min (bands at 1 k-point) to 15 min (bands at 320 k-points) on 16 vCPUs, summing to 41 min.", "BoltzTraP2, band interpolation and Boltzmann transport (18 atoms, 16 bands, 83 irreducible k-points): 6 s on 4 vCPUs (Intel Xeon).", "Together these used 11 vCPU-hours."]}}